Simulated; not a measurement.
{"formula": "Er3Ga5", "space_group": "Pnma", "property": "orbital make-up of the electronic states", "method": {"name": "r²SCAN, with Löwdin's projections of the states", "program": "our DFT code", "known_error": "In our tests on 61 crystals, our DFT code and VASP agreed within 0.05 eV on a centre and 1 point on a share nine times in ten, but another choice of orbitals often changes a share by 10 to 60% of itself, and typically moves a centre by 0.1 eV, or by 0.3 for an early metal's d and 0.7 for a metal's p."}, "notes": ["Our DFT code projects the states on free atoms' orbitals, made orthogonal by Löwdin's method, and our own script averages over energy, so counts and shares are approximate.", "A shell's centre is the mean energy of the middle 80% of its filled states, over all its element's atoms, and its marks are the means around their 10% and 90% points. Its count includes its share of the bonds, so a formally empty shell has one too.", "Energies are from the Fermi level, and states are counted down to −17 eV. A shell may have gaps between its marks, so its centre is a mean and needn't be a level. Weight in a distant band can pull a mark far out, and the centre too.", "Densities of states are of both spins, and are converged to about 5%, except beside narrow peaks and in dips. Those at the Fermi level are averaged over about 0.1 eV, so beside a steep edge they take in its tail.", "The rest of the states lies in shells that aren't named, such as most elements' outer s, or in no orbital, as between the atoms. Most metals' empty p shells aren't projected on, so their neighbours' counts and shares take in part of that weight.", "The d shell of Er is wide enough to take in part of the neighbours' states, so its weight in the filled states and at the Fermi level can be too high.", "The remaining notes are on the crystal's structure and ground state.", "Er is calculated as trivalent, with its 4f electrons held in the core, so their moment and levels are left out. Its PAW file is pslibrary's, regenerated with an added f projector that was set by agreement with VASP."], "values": {"filled_shells": {"Er 5d": {"electrons_per_atom": 2.2, "centre_eV": -2.11, "lower_mark_eV": -6.3, "upper_mark_eV": -0.3}, "Ga 4s": {"electrons_per_atom": 1.1, "centre_eV": -6.27, "lower_mark_eV": -9.5, "upper_mark_eV": -2.7}, "Ga 4p": {"electrons_per_atom": 2.1, "centre_eV": -2.76, "lower_mark_eV": -7.4, "upper_mark_eV": -0.6}}, "states_at_the_fermi_level_per_eV_per_atom": 0.45, "mean_states_per_eV_per_atom_in_ranges_from_the_fermi_level": {"−1.5 to 0 eV": 0.6, "−0.3 to 0 eV": 0.5, "0 to 0.3 eV": 0.36, "0 to 1.5 eV": 0.35}, "shares_at_the_fermi_level_percent": {"Er 5d": 51, "Ga 4p": 42, "Ga 4s": 4, "the rest": 3}, "states_at_the_fermi_level_per_eV_per_atom_of_its_element": {"Er 5d": 0.62, "Ga 4s": 0.026, "Ga 4p": 0.3}}, "structure": {"cell": {"a": 11.28, "b": 9.525, "c": 6.045}, "sites": [["Er", "4c", 0.0767, 0.25, 0.1506], ["Er", "8d", 0.1485, 0.5115, 0.6101], ["Ga", "4c", 0.0058, 0.25, 0.6272], ["Ga", "4c", 0.2519, 0.25, 0.8209], ["Ga", "4c", 0.3013, 0.25, 0.4009], ["Ga", "8d", 0.0898, 0.5538, 0.1273]], "relaxed_in": "r²SCAN", "starting_structure": "a calculated one from the Materials Project"}, "ground_state": {"method": "r²SCAN", "program": "our DFT code", "energy_above_hull_meV_per_atom": 7, "magnetic_order_without_4f_moments": "none"}, "notes_on_the_results": {"notes": ["Within 1.5 eV of the Fermi level the density of states, per eV and atom and averaged over about 0.1 eV, is highest (0.85) at −1.10 eV. It stays above half of that from −2.28 to +0.03 eV, which reaches beyond those 1.5 eV. Within 1.5 eV of the Fermi level it is lowest (0.28) at +1.40 eV.", "The remaining notes are on the crystal's structure and ground state.", "An estimate puts this formula's other structure higher. It rests on a stored DFT result in VASP's r²SCAN, shifted by a fit to the scale of our DFT code's r²SCAN. Only the shift depends on a structure that a learned potential relaxed."]}, "run_times": {"this_property": ["Our DFT code, r²SCAN single point with density of states (32 atoms, 96 k-points, 462-point k-mesh for the density of states): 3.5 min on 16 vCPUs (AMD EPYC)."]}}